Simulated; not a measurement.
{"formula": "U2Pt2In", "space_group": "P4/mbm", "property": "relaxed structure and formation energy", "method": {"name": "r²SCAN", "program": "dft", "known_error": "On compounds of Pa to Cm in our tests, with or without rVV10, it missed over 50 measured formation enthalpies by 0.07 to 0.08 eV per atom and 147 volumes by 2.2% on average."}, "notes": ["A learned potential took the relaxation's first steps, and DFT finished it. No distortion of lower symmetry was looked for, except any that an order of spins or orbitals brings, so the crystal may be unstable against one.", "The values with spin–orbit coupling rest on a further run, with no atom moved and the spins started along c. All the others leave it out. With Pa to Cm we haven't tested the coupling's effect on the formation energy, which can differ much between functionals.", "The hull is built from a list of measured and predicted phases of these elements, in the same method. Most of those were relaxed by a learned potential and then loosely by DFT, which in a few left the potential's cell as it was.", "In our tests the cohesive energies of 22 transition metals missed by 0.4 eV per atom on average, and a compound carries its elements' errors in proportion.", "In our tests the cohesive energies of Th to Cm missed by up to 1 eV per atom.", "The states at the Fermi level are averaged over about 0.1 eV.", "The formation energy is relative to α-U, fcc Pt and tetragonal In.", "A partly filled 5f shell has several states in r²SCAN, and a calculation can end in one that is up to 0.1 eV per atom above the lowest, with another gap and another ranking of the magnetic orders. In our tests, r²SCAN's volumes for metals with moments on uranium ran from 4% too small to 7% too large.", "The moments on uranium are the spins alone, without the orbital moment, which opposes the spin and is usually as large or larger. The real moments on uranium, and their order, may be quite different, and in many such metals they vanish.", "Uranium has no stable isotope, so this crystal is radioactive.", "DFT can miss strong correlation in the 5f bands of uranium, so the real states at the Fermi level may be quite different.", "r²SCAN can give a metal moments that are too large, or that the real one lacks, and can choose the wrong order."], "caution": "Some of these results are doubtful; see the notes after them.", "structure": {"cell": {"a": 7.784, "c": 3.733}, "sites": [["U", "4g", 0.1721, 0.6721, 0], ["Pt", "4h", 0.3689, 0.8689, 0.5], ["In", "2b", 0, 0, 0.5]], "relaxed_in": "r²SCAN", "before_relaxation": {"source": "a calculated one from the Materials Project", "space_group": "P4/mbm", "cell": {"a": 7.756, "c": 3.761}, "sites": [["U", "4g", 0.168, 0.668, 0], ["Pt", "4h", 0.3665, 0.8665, 0.5], ["In", "2b", 0, 0, 0.5]]}}, "values": {"formation_energy_eV_per_atom": -0.804, "energy_above_hull_meV_per_atom": 0, "cohesive_energy_eV_per_atom": 5.74, "band_gap_eV": 0.0, "states_at_fermi_level_per_eV_per_atom": 1.02, "unenhanced_sommerfeld_coefficient_mJ_per_K2_per_mol_of_atoms": 2.4, "density_g_per_cm3": 14.41, "volume_Å3_per_atom": 22.62, "magnetic_order": "antiferromagnetic", "kind_of_order_is_decided_in_this_method": true, "net_moment_μB_per_formula_unit": 0.0, "formation_energy_with_spin_orbit_eV_per_atom": -0.803, "band_gap_with_spin_orbit_eV": 0.0, "states_at_fermi_level_with_spin_orbit_per_eV_per_atom": 1.09, "dimensions_of_bonding": 3, "is_polar": false, "nearest_neighbours_Å": {"U–Pt": 2.86, "Pt–In": 3.05}, "neighbours": {"U": "6 Pt (2 at 2.86 and 4 at 3.03 Å), 4 In at 3.43 Å and 3 U (2 at 3.73 and 1 at 3.79 Å)", "Pt": "6 U (2 at 2.86 and 4 at 3.03 Å), 1 Pt at 2.89 Å and 2 In at 3.05 Å", "In": "4 Pt at 3.05 Å, 8 U at 3.43 Å and 2 In at 3.73 Å"}, "lowest_mixture_of_other_formulas": [{"formula": "UPtIn", "space_group": "P-62m", "share_of_atoms": 0.6, "formation_energy_eV_per_atom": -0.752, "structure_is_from": "the Materials Project"}, {"formula": "UPt", "space_group": "Cmcm", "share_of_atoms": 0.4, "formation_energy_eV_per_atom": -0.845, "structure_is_from": "the Materials Project"}], "energy_above_that_mixture_meV_per_atom": -15}, "measured": ["Measured: Sommerfeld coefficient 170 mJ/(K²·mol of atoms) (U3Si2 type).", "Measured: band gap 0 eV (U3Si2 type, a metal, no gap)."], "notes_on_the_results": {"notes": ["No other structure of this formula was found to lie lower.", "The relaxed crystal is itself among the listed phases, one from the Materials Project, and the Materials Project or the COD lists a sample in its space group.", "In its magnetic order, a distortion shifts atoms by up to 0.01 Å, which is averaged out in the structure that is given."]}, "run_times": {"relaxation_and_ground_state": ["The learned potential PET-OMat, first guess at the structure, which DFT may not use (10 atoms): 15 s on 4 vCPUs (Intel Xeon).", "r²SCAN single point, 6 runs (10 atoms): from 36 s (192 k-points, light settings) to 5.7 min (192 k-points, spin-polarised, light settings) on 4 vCPUs (AMD EPYC), summing to 17 min.", "r²SCAN single point, 10 runs (spin-polarised): from 45 s (20 atoms, 96 k-points, light settings) to 3.4 min (20 atoms, 200 k-points) on 16 vCPUs (AMD EPYC), summing to 14 min.", "r²SCAN relaxation, 2 runs (spin-polarised): 2.6 min (10 atoms, 192 k-points, 8 steps) and 6.2 min (20 atoms, 5×5×5 k-mesh, 6 steps) on 16 vCPUs (AMD EPYC).", "r²SCAN single point with band energies (20 atoms, 200 k-points, bands at 91 k-points, spin-polarised): 4.6 min on 16 vCPUs (AMD EPYC).", "r²SCAN single point with density of states (20 atoms, 54 k-points, 432-point k-mesh for the density of states, spin-polarised): 86 s on 16 vCPUs (AMD EPYC).", "r²SCAN+SOC single point with density of states (20 atoms, 54 k-points, 432-point k-mesh for the density of states): 38 min on 16 vCPUs (AMD EPYC).", "Together these used 19 vCPU-hours."]}}